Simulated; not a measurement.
{"formula": "ZnRh2O4", "space_group": "Fd-3m", "property": "point defect", "of": {"defect": "Rh on Zn's site"}, "method": {"name": "HSE06 supercell at one k-point, with the atoms held where r²SCAN left them after a search in PBEsol, and corrected for its size", "program": "VASP 6.6.1, with our DFT code for the band gap and the permittivities, and pydefect 0.10.1 for the correction"}, "notes": ["Each charge's spin was chosen at a k-point that splits degenerate levels, and in PBEsol unless another came close there, so a higher one may be the true one. Only the nearest neighbours are listed, so longer bonds may be left out.", "In such a compound of Rh, HSE06's gap may be too wide as well as too narrow, and the levels' depths err with it.", "The remaining notes are on the crystal's structure and ground state.", "The gap of an oxide of Zn, Cd, In or tetravalent Sn in r²SCAN is often half the real one."], "caution": "Some of these results are doubtful; see the notes after them.", "structure": {"origin_choice": 2, "cell": {"a": 8.521}, "sites": [["Zn", "8a", 0.125, 0.125, 0.125], ["Rh", "16d", 0.5, 0.5, 0.5], ["O", "32e", 0.2599, 0.2599, 0.2599]], "relaxed_in": "r²SCAN", "starting_structure": "a measured one from the Crystallography Open Database"}, "values": {"host_band_gap_eV": 2.9, "stable_charges": null, "transition_levels": [{"charges": "+2/0", "above_valence_band_eV": null, "below_conduction_band_eV": null}, {"charges": "0/-1", "above_valence_band_eV": 2.64, "below_conduction_band_eV": 0.26}]}, "ground_state": {"method": "r²SCAN", "program": "our DFT code", "energy_above_hull_meV_per_atom": 0, "magnetic_order": "none"}, "notes_on_the_results": {"notes": ["Charges from +3 to −3 were calculated, in a supercell of 84 atoms whose images lie 10.4 Å apart. There, at one mean-value k-point, away from Γ, VASP relaxed 25 defect structures with PBEsol, and then, with r²SCAN, the best at each charge that the defect held. A relaxation stops, often at its first step in the second functional, once it is predicted to gain under 4 meV more in the first or 8 meV in the second, and that gain is counted. One that runs out of steps may have up to 50 meV left. The size correction (after Kumagai and Oba) uses a static permittivity of 11.0.", "VASP then ran HSE06 on seven of the defect's structures and on the perfect cell, with the atoms held. Those are the states that were stable in r²SCAN or might become so, with any other spin that lay lowest in PBEsol but that neither of the two could hold, and the hybrid hasn't tested any other charge. The valence-band top is the perfect cell's highest level, moved by r²SCAN's step from its k-point to the true top, and the gap of 2.9 eV is HSE06's by our DFT code.", "The study in r²SCAN has these doubts. The closed shell at a charge of +1 came out unstable beside a stable open one, from whose structure it wasn't started. So a lower form or spin of it may have been missed, and its energy and levels aren't settled. The charge +2 misses being stable by 1.68 eV. But its hole is taken to move with the valence-band top from r²SCAN to HSE06, which adds 2.02 eV, while those at +3 aren't, in much the same structure. So it may be stable, and its energy and levels aren't settled. That charge may be the lowest in mid-gap, so the energy there isn't settled. Whether a charge more positive than +1 is stable isn't known, since that turns on an energy that this method can't give. The hybrid ran only on its structures, so a level beside a charge of +1 isn't settled here either.", "A carrier is widely spread in the hybrid. In so small a cell its exchange with itself and the size correction then make its level too deep, so that isn't settled.", "As the Fermi level rises through the gap, the defect's charge seems to go from +2 to 0, then −1. (+2/0) isn't settled, and came out 0.05 eV above the valence-band top and 2.85 eV below the conduction-band bottom. It takes more than one electron at once (negative U), and there the charge +1 lies 0.46 eV higher. (0/−1) lies 2.64 eV above the valence-band top and 0.26 eV below the conduction-band bottom.", "Counting from the valence-band top, the study from r²SCAN's energies, in the same gap, has (+3/0) at 0.68 eV; (0/−1) at 2.31 eV. Not all of that study's levels are settled.", "At a charge of 0, with three unpaired electrons and 79% of the atoms' spin on one Rh, it has 4 O at 2.08 Å, where Zn had 4 O at 1.99 Å. At a charge of +2, with one unpaired electron and 63% of the atoms' spin on one Rh, it has 4 O at 2.06 Å, where Zn had 4 O at 1.99 Å. At a charge of −1, with two unpaired electrons and 85% of the atoms' spin on one Rh, it has 4 O at 2.07 to 2.11 Å, where Zn had 4 O at 1.99 Å.", "At a charge of +1, HSE06 leaves a force of 0.8 eV/Å, net of any in the perfect cell, on an atom of a localised state that misses being stable by 0.46 eV, so that state might gain up to some tenths of an eV by relaxing. At a charge of +2 a carrier has a wide orbital, which in so small a cell gains up to 0.14 eV too much by exchange with itself, so it may be bound that much less.", "Where Rh has a partly filled d or f shell, its levels are less sure, since its structures and spins come from semilocal functionals, and a hybrid too can misplace such a shell. That near the valence-band top, and at so high a charge, (+2/0) may not lie in the gap at all, given the error of the correction for the cell's size. Not every starting structure settled in the search for a distortion that traps an electron at a charge of +3, so a lower state at a charge of +2 may have been missed."], "on_the_method": {"known_error": "This sort of defect wasn't checked systematically, but donors' levels deeper than 0.1 eV were 0.3 eV from measured ones on average, and anion vacancies' 0.5 eV."}}, "run_times": {"this_property": ["Our DFT code, r²SCAN single point (14 atoms, 4×4×4 k-mesh): 4 s on 4 vCPUs (AMD EPYC 9R14).", "Our DFT code, HSE06 single point with band energies (14 atoms, 5×5×5 k-mesh, bands at 3 k-points): 57 s on 16 vCPUs (AMD EPYC).", "Our DFT code, r²SCAN single point with band energies (14 atoms, 5×5×5 k-mesh, bands at 4 k-points): 7 s on 4 vCPUs (AMD EPYC).", "Our DFT code, r²SCAN DFPT Γ-point phonons, permittivity and Born charges with their ground state (14 atoms, 5×5×5 k-mesh, further k-points of its own for the field's response): 37 s on 16 vCPUs (AMD EPYC).", "pydefect, finite-size charge corrections, 34 runs: 2 to 5 s each on 4 vCPUs, summing to 96 s.", "Its runs, timed or not, include those on the perfect crystal, and the semilocal search for the defect's structures."]}}